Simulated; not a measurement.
{"formula": "Sc3Ir2Zn", "space_group": "P4/mmm", "property": "orbital make-up of the electronic states", "method": {"name": "r²SCAN, with Löwdin's projections of the states", "program": "our DFT code", "known_error": "In our tests on 61 crystals, our DFT code and VASP agreed within 0.05 eV on a centre and 1 point on a share nine times in ten, but another choice of orbitals often changes a share by 10 to 60% of itself, and typically moves a centre by 0.1 eV, or by 0.3 for an early metal's d and 0.7 for a metal's p."}, "notes": ["Our DFT code projects the states on free atoms' orbitals, made orthogonal by Löwdin's method, and our own script averages over energy, so counts and shares are approximate.", "A shell's centre is the mean energy of the middle 80% of its filled states, over all its element's atoms, and its marks are the means around their 10% and 90% points. Its count includes its share of the bonds, so a formally empty shell has one too.", "In our tests against measurement (in arXiv:1505.05245 and arXiv:2007.11150), r²SCAN put the d states of Zn and Cd 1.6 to 3.2 eV too high.", "Energies are from the Fermi level, and states are counted down to −12 eV, or −17 for Sc 3d and Zn 3d. A shell may have gaps between its marks, so its centre is a mean and needn't be a level. Weight in a distant band can pull a mark far out, and the centre too.", "Densities of states are of both spins, and are converged to about 5%, except beside narrow peaks and in dips. Those at the Fermi level are averaged over about 0.1 eV, so beside a steep edge they take in its tail.", "The rest of the states lies in shells that aren't named, such as most elements' outer s, or in no orbital, as between the atoms. Most metals' empty p shells aren't projected on, so their neighbours' counts and shares take in part of that weight.", "The d shell of Sc is wide enough to take in part of the neighbours' states, so its weight in the filled states and at the Fermi level can be too high.", "These states are calculated without spin–orbit coupling, which would split Ir 5d."], "structure": {"cell": {"a": 3.197, "c": 10.087}, "sites": [["Sc", "1a", 0, 0, 0], ["Sc", "2g", 0, 0, 0.323], ["Ir", "2h", 0.5, 0.5, 0.1646], ["Zn", "1d", 0.5, 0.5, 0.5]], "relaxed_in": "r²SCAN", "starting_structure": "a calculated one from the Alexandria database"}, "values": {"filled_shells": {"Sc 3d": {"electrons_per_atom": 2.0, "centre_eV": -2.57, "lower_mark_eV": -4.8, "upper_mark_eV": -0.5}, "Ir 5d": {"electrons_per_atom": 8.1, "centre_eV": -3.11, "lower_mark_eV": -4.4, "upper_mark_eV": -1.9}, "Zn 3d": {"electrons_per_atom": 9.9, "centre_eV": -7.35, "lower_mark_eV": -7.5, "upper_mark_eV": -7.2}}, "states_at_the_fermi_level_per_eV_per_atom": 0.28, "mean_states_per_eV_per_atom_in_ranges_from_the_fermi_level": {"−1.5 to 0 eV": 0.43, "−0.3 to 0 eV": 0.31, "0 to 0.3 eV": 0.29, "0 to 1.5 eV": 0.68}, "shares_at_the_fermi_level_percent": {"Sc 3d": 55, "Ir 5d": 12, "Zn 3d": 1, "the rest": 32}, "states_at_the_fermi_level_per_eV_per_atom_of_its_element": {"Sc 3d": 0.31, "Ir 5d": 0.1, "Zn 3d": 0.01}}, "ground_state": {"method": "r²SCAN", "program": "our DFT code", "energy_above_hull_meV_per_atom": 3, "magnetic_order": "none"}, "notes_on_the_results": {"notes": ["Within 1.5 eV of the Fermi level the density of states, per eV and atom and averaged over about 0.1 eV, is highest (1.10) at +1.45 eV. Within 1.5 eV of the Fermi level it is lowest (0.27) at +0.05 eV."]}, "run_times": {"this_property": ["Our DFT code, r²SCAN single point with density of states (6 atoms, 484 k-points, 3,087-point k-mesh for the density of states): 31 s on 4 vCPUs (AMD EPYC)."]}}